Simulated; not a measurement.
{"formula": "EuTe", "space_group": "Fm-3m", "property": "the elastic constants, and the bulk, shear and Young's moduli", "method": {"name": "small strains, starting from the crystal as relaxed in rVV10", "program": "VASP 6.6.1", "run_in": "rVV10", "as_run": ["VASP strained the relaxed crystal, in rVV10."], "in_general": "The cell is strained slightly along each independent direction, its atoms are relaxed, and the elastic constants are read from the stresses, in the ground state's own method and magnetic order. The moduli are Hill's means for a dense polycrystal at 0 K. They say how a perfect crystal gives at first, and nothing of when it yields or breaks. Our DFT code, VASP or ABINIT gives the forces and stresses, and our own scripts fit the constants to them. Outside our DFT code they also relax the atoms, and they correct VASP's stress for its cutoff.", "caveats": ["The ground state's runs didn't search the filling of the open d or f shell, so a state of lower energy, perhaps with a gap, may have been missed."]}, "notes": ["VASP strained the relaxed crystal, in rVV10."], "values": {"bulk_modulus_in_GPa": 37, "shear_modulus_in_GPa": 24, "Young's_modulus_in_GPa": 60}, "structure": {"cell": {"a": 6.536}, "sites": [["Eu", "4a", 0, 0, 0], ["Te", "4b", 0.5, 0.5, 0.5]], "relaxed_in": "rVV10", "starting_structure": "a measured one from the Crystallography Open Database"}, "notes_on_the_results": {"notes": ["Elastic constants in GPa (atoms relaxed under strains of about 2%): C₁₁ = 99.2, C₁₂ = 6.3, C₄₄ = 15.3.", "A polycrystal, by Hill's mean: bulk modulus 37.3 GPa, shear modulus 24.3 GPa, Young's modulus 59.9 GPa, Poisson's ratio 0.23."]}, "run_times": {"this_calculation": ["The learned potential PET-OMat, finite-difference Hessian to precondition DFT's relaxation, 3 runs (2 atoms): 1 s each on 4 vCPUs (AMD EPYC), summing to 3 s.", "VASP, rVV10 relaxation in a fixed cell for the elastic constants, 3 runs (2 atoms, 18×18×18 k-mesh, spin-polarised, 1 step): 3.0 to 6.5 min each on 16 vCPUs (AMD EPYC), summing to 16 min.", "Together these used 4.2 vCPU-hours."]}}